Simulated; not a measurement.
{"formula": "TiFeIrGa", "space_group": "F-43m", "property": "a calculation that gave no result", "of": {"calculation": "a search for hops corrected in HSE06", "settings": {"ion": "Fe", "by": "vacancy", "charge": 0, "directions": 1}}, "method": {"name": "a search for hops corrected in HSE06, for the crystal as relaxed in r²SCAN", "program": "dft"}, "notes": ["The remaining notes are on the crystal's structure and ground state.", "r²SCAN puts the magnetic metals Cr, Fe and Co too low in energy beside many of their compounds, so one that has been made can seem unstable, most of all where that element is among its competing phases.", "The ground state's two gaps alone don't show whether spin–orbit coupling has inverted the bands.", "r²SCAN can choose the wrong magnetic order, or give one to a crystal that really has none."], "caution": "The crystal's structure or ground state is in some doubt; see the notes after the results.", "structure": {"cell": {"a": 5.968}, "sites": [["Ti", "4a", 0, 0, 0], ["Fe", "4c", 0.25, 0.25, 0.25], ["Ir", "4d", 0.75, 0.75, 0.75], ["Ga", "4b", 0.5, 0.5, 0.5]], "relaxed_in": "r²SCAN", "starting_structure": "a calculated one from the Alexandria database"}, "ground_state": {"method": "r²SCAN", "program": "dft", "energy_above_hull_meV_per_atom": 46, "magnetic_order": "antiferromagnetic"}, "notes_on_the_results": {"notes": ["No barrier is given for Fe by vacancies in a neutral cell, since a calculation for HSE06's correction of the saddle couldn't be completed. The search ran in the learned potential PET-OMat, in a supercell of 128 atoms that repeats every 11.9 Å, with the crystal's lattice held. The vacancy and its saddles were then relaxed again in a cell of 256 atoms (16.9 Å), whose energies are given. The potential has no notion of charge. Energies are counted from the vacancy's lowest form. The lowest hop is one of 4.22 Å along ⟨110⟩, with its saddle at 6.41 eV. Of 2 candidate hops, 1 was followed to a saddle. The search dropped 1 of the 2 beforehand, for lying over about 5 eV halfway or for sliding to another resting place. As the potential relaxes them, without DFT, the hops that it followed to a saddle cross the crystal in all three directions at 6.41 eV. That figure doesn't count as a value. Every barrier, place, length and energy so far, but the perfect crystal's, comes from structures that the learned potential relaxed and DFT didn't. r²SCAN by the DFT code ran first, and put the saddle that seems to limit the path at 6.50 eV, with no correction for the cell's size. That isn't HSE06's value. In DFT, the supercell is neutral, but its vacancy may pass charge to the crystal's bands, and a real one may be charged. For such a defect a potential can be much farther from DFT than for a simple ion in a salt. In the supercell the potential has 6.53 eV for the saddle that limits its own easiest path, and on the same structures, with no atom moved, a second potential, MACE-MPA-0, has 6.07 eV.", "The remaining notes are on the crystal's structure and ground state.", "Calculated moments can open a gap as narrow as this crystal's in one that is really a metal, as r²SCAN's do in TaSe₂, though a real gap may also be wider."]}, "run_times": {"this_calculation": ["HSE06 single point (8 atoms, 108 k-points, spin-polarised): 40 s on 16 vCPUs (AMD EPYC).", "HSE06 single point (127 atoms, 4 k-points, spin-polarised): 7.3 min on 32 vCPUs (AMD EPYC).", "r²SCAN single point (8 atoms, 108 k-points, spin-polarised): 8 s on 4 vCPUs (AMD EPYC).", "r²SCAN single point, 4 runs (127 atoms, 4 k-points, spin-polarised): 55 s to 2.7 min each on 16 vCPUs (AMD EPYC), summing to 6.3 min.", "The learned potential PET-OMat, relaxations and nudged elastic bands for a vacancy's hops, then single points of the smaller cell in MACE-MPA-0 (127 atoms, at least 1 path, minima and saddles relaxed again with 255 atoms): 8.2 min on 16 vCPUs (Intel Xeon).", "The learned potential PET-OMat, finite-difference Hessian to precondition DFT's steps, 2 runs (127 atoms): 2.3 to 2.5 min each on 4 vCPUs (AMD EPYC).", "The DFT code, check of an input that wasn't run, unfinished: 77 s on 32 vCPUs (AMD EPYC).", "Together these used 8.9 vCPU-hours."]}}